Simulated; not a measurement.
{"formula": "SeS2", "space_group": "P1", "property": "relaxed structure and formation energy", "method": {"name": "r²SCAN+rVV10", "program": "dft", "known_error": "On crystals of molecules or chains in our tests, it missed measured formation enthalpies by 0.07 eV per atom and volumes by 3% on average. Its competing phases and elements may have used any of our builds. Put on one zero, their energies agreed within 0.13 meV per atom in nine of ten, but about one magnetic run in fifty ended in another state."}, "notes": ["A learned potential took the relaxation's first steps, and DFT finished it. No distortion of lower symmetry was looked for, except any that an order of spins or orbitals brings, so the crystal may be unstable against one.", "The hull is built from a list of measured and predicted phases of these elements, in the same method. Most of those were relaxed by a learned potential and then loosely by DFT, which in a few left the potential's cell as it was.", "A label such as Se1 counts that element's sites, in the structure's order.", "The formation energy is relative to trigonal Se and orthorhombic S₈.", "The gap in r²SCAN+rVV10 is typically 20 to 30% too narrow, by our tests."], "structure": {"cell": {"a": 5.006, "b": 6.242, "c": 6.708, "alpha": 111.83, "beta": 101.57, "gamma": 110.14}, "sites": [["Se", "1a", 0, 0, 0], ["Se", "1a", 0.5018, 0.7573, 0.4695], ["S", "1a", 0.2231, 0.1607, 0.3757], ["S", "1a", 0.5373, 0.6671, 0.9364], ["S", "1a", 0.6181, 0.1232, 0.4623], ["S", "1a", 0.6185, 0.5357, 0.1529]], "relaxed_in": "r²SCAN+rVV10", "before_relaxation": {"source": "a calculated one from the Alexandria database", "space_group": "P1", "cell": {"a": 5.266, "b": 6.713, "c": 6.911, "alpha": 109.84, "beta": 102.23, "gamma": 110.6}, "sites": [["Se", "1a", 0, 0, 0], ["Se", "1a", 0.4965, 0.7632, 0.4571], ["S", "1a", 0.2223, 0.1456, 0.3594], ["S", "1a", 0.5511, 0.6885, 0.939], ["S", "1a", 0.5954, 0.1009, 0.4435], ["S", "1a", 0.6119, 0.5641, 0.1531]]}}, "values": {"formation_energy_eV_per_atom": 0.107, "energy_above_hull_meV_per_atom": 107, "cohesive_energy_eV_per_atom": 2.84, "band_gap_eV": 1.44, "gap_is_direct": false, "least_direct_gap_eV": 1.54, "density_g_per_cm3": 2.81, "volume_Å3_per_atom": 28.19, "magnetic_order": "none", "dimensions_of_bonding": 1, "is_polar": true, "nearest_neighbours_Å": {"S–S": 1.96, "Se–S": 2.18}, "neighbours": {"Se1": "2 S at 2.20 and 2.34 Å (99° apart)", "Se2": "2 S at 2.18 and 2.37 Å (100° apart)", "S1": "1 S at 2.06 Å and 1 Se at 2.20 Å (S–S–Se 112°)", "S2": "1 S at 1.96 Å and 1 Se at 2.34 Å (S–S–Se 109°)", "S3": "1 S at 2.06 Å and 1 Se at 2.18 Å (S–S–Se 109°)", "S4": "1 S at 1.96 Å and 1 Se at 2.37 Å (S–S–Se 106°)"}, "lowest_mixture_of_other_formulas": [{"formula": "S", "share_of_atoms": 0.667}, {"formula": "Se", "share_of_atoms": 0.333}], "energy_above_that_mixture_meV_per_atom": 107}, "notes_on_the_results": {"notes": ["The strongest bonds, judged by their lengths, form chains, and the shortest contact between those is Se–S at 3.25 Å.", "Another structure of this formula, one from Alexandria in space group P1 too but with its atoms arranged differently, lies 62 meV per atom below the crystal. That structure has a formation energy of 0.045 eV per atom and 27.3 Å³ per atom, and is listed with 6 atoms in its primitive cell. On its own mesh of k-points, that structure's gap is 1.7 eV in r²SCAN+rVV10.", "No moments survive from a start with parallel spins.", "The band gap is indirect, from the zone-boundary point k = (0.5, −0.5, 0) to a point near k = (0.13, −0.52, 0.02). The least direct gap lies at a point near k = (−0.42, 0.46, 0.02). Here k is in the reciprocal axes of the conventional cell."]}, "run_times": {"relaxation_and_ground_state": ["The learned potential PET-MAD, first guess at the structure, which DFT may not use (6 atoms): 11 s on 4 vCPUs (AMD EPYC).", "r²SCAN+rVV10 single point (6 atoms, 60 k-points, spin-polarised): 13 s on 4 vCPUs (Intel Xeon).", "r²SCAN+rVV10 relaxation, 2 runs (6 atoms): 34 s (60 k-points, 11 steps) and 43 s (240 k-points, 7 steps) on 16 vCPUs (Intel Xeon).", "r²SCAN+rVV10 single point with band energies (6 atoms, 60 k-points, bands at 204 k-points): 15 s on 16 vCPUs (Intel Xeon).", "r²SCAN+rVV10 single point with band energies, 2 runs (6 atoms, 60 k-points): 13 s (bands at 30 k-points) and 47 s (bands at 67 k-points) on 4 vCPUs (Intel Xeon).", "Together these used 30 vCPU-minutes."]}}